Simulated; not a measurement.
{"formula": "Co3ZnGa2", "space_group": "P4/mmm", "property": "magnetic ground state among collinear orders", "method": {"name": "r²SCAN", "program": "dft", "known_error": "On metals of V to Ni other than oxides and halides in our tests, it told rightly whether a magnet has a net moment or is an antiferromagnet in 82 of 96, made strong magnets' net moments 14% too large on average, and gave moments to 13 of 22 that have no magnetic order. Its competing phases and elements may have used any of our builds. Put on one zero, their energies agreed within 0.13 meV per atom in nine of ten, but about one magnetic run in fifty ended in another state."}, "notes": ["The moments are spins alone, and a site's is that within a sphere whose radius is about 0.4 of its atom's shortest bond.", "A label such as Co1 counts that element's sites, in the structure's order.", "r²SCAN puts the magnetic metals Cr, Fe and Co too low in energy beside many of their compounds, so one that has been made can seem unstable, most of all where that element is among its competing phases.", "Plain r²SCAN's moments in the antiferromagnetic metals that we tested were about right where the measured ones are large, but 1 to 2 μB too high where those are about 2 μB or less. Plain r²SCAN also gives moments, small or large, to many metals that have no magnetic order."], "caution": "Some of these results are doubtful; see the notes after them.", "values": {"magnetic_order": "antiferromagnetic", "kind_of_order_is_decided_in_this_method": true, "net_moment_μB_per_formula_unit": 0.0, "site_moments_μB": {"Co1": [0.85, -0.85], "Co2": [1.04, -1.04]}, "list_of_orders": [{"order": "the ground state's order (spins opposed in all of the Co1–Co2 pairs at 2.79 Å, half of the Co1–Co1 pairs at 2.85 Å, half of the Co2–Co2 pairs at 2.85 Å and all at 2.89 Å)", "energy_meV_per_magnetic_atom": -16.9}, {"order": "spins opposed in none of the Co1–Co2 pairs at 2.79 Å, all of the Co1–Co1 pairs at 2.85 Å, all of the Co2–Co2 pairs at 2.85 Å and none at 2.89 Å (0.8 μB on Co)", "energy_meV_per_magnetic_atom": -7.5}, {"order": "spins opposed in none of the Co1–Co2 pairs at 2.79 Å, half of the Co1–Co1 pairs at 2.85 Å, half of the Co2–Co2 pairs at 2.85 Å and all at 2.89 Å (0.4 to 0.8 μB on Co)", "energy_meV_per_magnetic_atom": -6.2}, {"order": "spins opposed in all of the Co1–Co2 pairs at 2.79 Å, none of the Co1–Co1 pairs at 2.85 Å, none of the Co2–Co2 pairs at 2.85 Å and none at 2.89 Å (0.4 μB on Co)", "energy_meV_per_magnetic_atom": 0}]}, "structure": {"cell": {"a": 2.885, "c": 8.445}, "sites": [["Co", "1a", 0, 0, 0], ["Co", "2g", 0, 0, 0.3293], ["Zn", "1d", 0.5, 0.5, 0.5], ["Ga", "2h", 0.5, 0.5, 0.1691]], "relaxed_in": "r²SCAN", "starting_structure": "a calculated one from the Alexandria database"}, "ground_state": {"method": "r²SCAN", "program": "dft", "energy_above_hull_meV_per_atom": 33}, "notes_on_the_results": {"notes": ["By their coarse meshes of k-points, the list's energies can be several meV off.", "Spins are opposed in all of the Co1–Co2 pairs at 2.78 Å and in half of the Co1–Co1 pairs at 2.89 Å.", "This is the lowest state found from 14 collinear starts. The list's distances and energies, per Co, are from rougher runs with fewer k-points, on the structure relaxed from parallel spins. With the two compared states relaxed and with the full k-points, this state lies 30 meV per Co below the state that parallel spins led to. Some spins of a parallel start turned over by themselves, so there is no relaxed parallel state to compare with. The list leaves out further states, from −5.4 up.", "In its magnetic order, a distortion strains the crystal by up to 2.4%, which is averaged out in the structure that is given."]}}